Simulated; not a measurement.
{"formula": "BaMn2Sn2", "space_group": "I4/mmm", "property": "altermagnetism and spin splitting", "method": {"name": "r²SCAN", "program": "dft", "known_error": "Its classing of a given order agreed with a second analysis for all 137 antiferromagnets in our tests, so it is as sure as the calculated order and structure."}, "notes": ["In the calculated order, spins are opposed in all of the Mn–Mn pairs at 3.36 Å and in none at 4.75 Å. The real crystal's pattern can be another.", "The values leave out spin–orbit coupling.", "The remaining notes are on the crystal's structure and ground state.", "r²SCAN can give a metal moments that are too large, or that the real one lacks, and can choose the wrong order.", "r²SCAN's large moments on Mn made several metals' volumes over 5% too large in our tests."], "values": {"is_altermagnet": false, "largest_spin_moment_within_a_sphere_μB": 4.15}, "structure": {"cell": {"a": 4.752, "c": 11.771}, "sites": [["Ba", "2a", 0, 0, 0], ["Mn", "4d", 0, 0.5, 0.25], ["Sn", "4e", 0, 0, 0.3735]], "relaxed_in": "r²SCAN", "starting_structure": "a calculated one from the Materials Project"}, "ground_state": {"method": "r²SCAN", "program": "dft", "energy_above_hull_meV_per_atom": 0, "magnetic_order": "antiferromagnetic"}, "notes_on_the_results": {"notes": ["It isn't an altermagnet, since an inversion takes one spin's atoms to the other's, which makes the two spins' bands the same at every k-point. None of the orders that were searched is one."]}}